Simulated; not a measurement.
{"formula": "TaMoCo6", "space_group": "Pmm2", "property": "electric field gradients and quadrupole couplings", "method": {"name": "r²SCAN", "program": "dft", "known_error": "In our tests on 74 crystals, none a known magnet or with a U, 83 quadrupole couplings lay typically 10% from the measured ones, but small ones can be far off, and in four salts with nearly degenerate d orbitals Fe's Mössbauer splittings were mostly 1.6 to 3 times too large."}, "notes": ["The gradients are for atoms at rest. Vzz is the tensor's principal value of largest size. A coupling is the size of eQVzz/h, for the isotope's tabulated quadrupole moment Q (Stone, IAEA, INDC(NDS)-0833, 2021). A site's number counts its element's sites in the structure's order.", "Spin–orbit coupling is left out, which can move the gradients at and beside Ta. In our tests it moved some heavy elements' by next to nothing, and Bi's in Bi₂Se₃ by over half.", "The gradients are those of the magnetic state, whose order, uneven filling of the orbitals or slight distortion can give a site a gradient or an asymmetry that the structure's symmetry forbids. Where it makes a site's atoms differ, the largest is given. An NQR line leaves out the hyperfine field of that order, which would split it.", "The remaining notes are on the crystal's structure and ground state.", "r²SCAN puts the magnetic metals Cr, Fe and Co too low in energy beside many of their compounds, so one that has been made can seem unstable, most of all where that element is among its competing phases.", "r²SCAN can give a metal moments that are too large, or that the real one lacks, and can choose the wrong order."], "caution": "Some of these results are doubtful; see the notes after them.", "structure": {"cell": {"a": 4.169, "b": 5.056, "c": 4.591}, "sites": [["Ta", "1a", 0, 0, 0], ["Mo", "1d", 0.5, 0.5, 0.2578], ["Co", "1b", 0, 0.5, 0.9489], ["Co", "1c", 0.5, 0, 0.3212], ["Co", "2g", 0, 0.2639, 0.4797], ["Co", "2h", 0.5, 0.2446, 0.7803]], "relaxed_in": "r²SCAN", "starting_structure": "a calculated one from the Open Quantum Materials Database"}, "values": {"sites": {"Ta": {"Vzz_1e21_V_per_m2": -3.45, "asymmetry": 0.73, "isotope": "181Ta", "quadrupole_coupling_size_MHz": 265, "highest_NQR_line_MHz": 53.5}, "Mo": {"Vzz_1e21_V_per_m2": -1.19, "asymmetry": 0.63, "isotope": "95Mo", "quadrupole_coupling_size_MHz": 0.636, "highest_NQR_line_MHz": 0.179}, "Co1": {"Vzz_1e21_V_per_m2": -2.91, "asymmetry": 0.7, "Vzz_axis": "along a", "isotope": "59Co", "quadrupole_coupling_size_MHz": 29.6, "highest_NQR_line_MHz": 6.01}, "Co2": {"Vzz_1e21_V_per_m2": -2.96, "asymmetry": 0.75, "Vzz_axis": "along a", "isotope": "59Co", "quadrupole_coupling_size_MHz": 30.0, "highest_NQR_line_MHz": 6.05}, "Co3": {"Vzz_1e21_V_per_m2": -1.03, "asymmetry": 0.41, "Vzz_axis": "towards a neighbouring Co", "isotope": "59Co", "quadrupole_coupling_size_MHz": 10.5, "highest_NQR_line_MHz": 2.2}, "Co4": {"Vzz_1e21_V_per_m2": 1.99, "asymmetry": 0.14, "Vzz_axis": "at 13° to its shortest bond (to Co)", "isotope": "59Co", "quadrupole_coupling_size_MHz": 20.2, "highest_NQR_line_MHz": 4.32}}}, "ground_state": {"method": "r²SCAN", "program": "dft", "energy_above_hull_meV_per_atom": 86, "magnetic_order": "antiferromagnetic"}, "notes_on_the_results": {"notes": ["By Löwdin's projections, Co1's d orbitals hold 7.80 electrons, and dxy + dx²−y² − (dxz + dyz)/2 − dz² is −0.04, with z along the axis of Vzz; Co2's d orbitals hold 7.79 electrons, and dxy + dx²−y² − (dxz + dyz)/2 − dz² is −0.09, with z along the axis of Vzz; Co4's d orbitals hold 7.74 electrons, and dxy + dx²−y² − (dxz + dyz)/2 − dz² is +0.11, with z along the axis of Vzz. These counts move charge from anions to cations, so they compare only between sites with like neighbours, and to about 0.03 electron. A positive imbalance makes Vzz more positive, but uneven p orbitals, which aren't counted, often outweigh it.", "At Ta and Mo, a coarser mesh of k-points may change the gradient by up to a quarter, or by 0.04 × 10²¹ V/m² where it is small.", "The remaining notes are on the crystal's structure and ground state.", "Another structure of this formula, one from the Materials Project in space group P-6m2, lies 13 meV per atom below the crystal."]}, "run_times": {"this_property": ["r²SCAN single point with electric field gradients, 2 runs (16 atoms, spin-polarised): 86 s (448 k-points) and 3.7 min (990 k-points) on 16 vCPUs (AMD EPYC).", "r²SCAN single point (16 atoms, 448 k-points, spin-polarised): 3.2 min on 16 vCPUs (Intel Xeon).", "Together these used 2.2 vCPU-hours."]}}